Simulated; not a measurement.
{"subject": "Diffusion of F along the coincidence interface of Cu(111) with Al-terminated α-Al2O3(0001)", "series": ["Solutes and the host's own atoms diffusing along the coincidence interface of Cu(111) with Al-terminated α-Al2O3(0001), in which the moving element changes", "Diffusion of F along interfaces of Cu (fcc), in which the liner or cap changes"], "method": "Plane-wave PAW r²SCAN, at a cutoff of 570 eV, with no spin–orbit coupling, zero-point energy, tunnelling or entropy. The periodic cell has 175 sites and one defect, 9.1 Å from its images. Its size is fixed, as are the atoms at its second interface, 15.0 Å away through the Cu and 10.1 Å on the other side. The perfect crystal's cell has 108 sites, and meshes that are about as dense. A learned potential proposed the defect's forms and the hops between them, some of several atoms at once, from 4.5 Å into the Cu, where heights are negative, to 1.0 Å beyond the interface. The guest wasn't tried on the sites of the Al2O3 or inside that, where it may lie lower. An optimiser of ours then relaxed on r²SCAN's forces the forms that might be lowest, and the forms and saddles of the lowest routes, aiming at 0.03 eV/Å, on 6 k-points and with a Gaussian smearing of 0.25 eV. Those runs had no spin. It passed by those of the host's hops that the potential, corrected by the case's DFT results, put about 0.3 eV or more under their route's top. Hops in which atoms pass from site to site in a ring round the cell were left out. Each relaxed hop was traced from end to end, in steps that move no atom by more than about 1 Å, so a short one may have no points but its ends and its top. No frequencies were calculated. Each energy is a single point on 33 k-points, with a search for lower electronic states, extrapolated from a smearing of 0.15 eV. There the program solves a few k-points and interpolates to the rest, and the search's trials take a coarser mesh. The other methods are such single points on r²SCAN's deciding structures, on 33 k-points, scaled to their own volume of Cu: PBEsol (510 eV, lengths × 0.9964) and RPBE (510 eV, lengths × 1.0269). Lengths, charges and moments are r²SCAN's. A route is a chain of hops that carries F on without end, at least partly along the named direction, and its migration barrier is its highest point over that defect's lowest form. A guest and its vacancy or extra atom travel together, within about half the cell's width, so routes on which they part are left out. Each activation energy counts from the lowest state in its own cell, so where the interface binds the mover it can have a higher one than the crystal and still carry more. An activation energy adds the cost of forming that defect from the lowest state of F in the same cell, with the host's atoms taken from or given to the perfect crystal.", "known_errors": "In random cases without a gap, a second search, twice as hard and on another potential, changed the easiest direction's value by 0.03 eV on average (2% of the mean value), and by over 0.1 eV in 4 of 32, and the other direction's by 0.02 eV on average (1% of the mean value), and by over 0.1 eV in 3 of 32. In tests, mostly of metals' grain boundaries, a new search in a cell of about twice the area changed the easiest direction's value by 0.15 eV on average (8% of the mean value), and by over 0.1 eV in 7 of 12, and the other direction's by 0.13 eV on average (6% of the mean value), and by over 0.1 eV in 3 of 11. One ordered boundary or interface at 0 K isn't a real one, which is more disordered and has many routes.", "lab_check": "This sort missed its lab check, of activation energies along wires' interfaces. Differences between liners or caps were off by 0.39 eV, or 128% of their measured size. Real liners and caps are often amorphous, and ours are crystals.", "clean_interface": {"method": "r²SCAN", "surface_cells_of_wire_and_partner": [13, 4], "angle_between_their_shortest_lattice_vectors_deg": 13.9, "wire_strain_percent": 0, "partner_principal_strains_percent": [-4.2, -4.2], "wire_thickness_A": 15.0, "partner_thickness_A": 10.1, "wire_atoms_in_a_full_layer": 13, "wire_atoms_added_at_the_interface": 4, "wires_outer_layers": [{"atoms": 4, "spacing_from_the_partners_first_layer_A": 0.79}, {"atoms": 13, "spacing_from_the_partners_first_layer_A": 2.64}], "pairs_across_the_interface": {"Cu-Al": {"shortest_A": 2.63, "within_3.04_A": {"pairs_per_nm2": 30.6, "mean_A": 2.77}}, "Cu-O": {"shortest_A": 2.0, "within_2.38_A": {"pairs_per_nm2": 16.7, "mean_A": 2.08}}}, "work_of_parting_one_layer_within_the_wire_J_m2": 2.94, "found_by": "learned potentials' searches over translations and the number of the wire's atoms, with the lowest forms relaxed in r²SCAN. The orientation and termination were chosen, and the interface was kept sharp."}, "in_the_perfect_crystal": [{"defect": "F on a site", "searched": {"PET-MAD": {"starts": 5, "forms": 1}, "r²SCAN": {"forms": 1}}, "forms": [{"form": "A", "F": {"neighbours_A": {"Cu": [2.23, 2.36, 2.4, 2.41, 2.45, 2.55, 2.61, 2.7, 2.73, 2.75, 2.78, 2.89]}, "next_atom_beyond_those_A": 3.32, "Voronoi_volume_A3": 11.7, "from_the_nearest_Cu_site_A": 0.36, "Bader_charge_e": -0.75}, "over_the_lowest_form_eV": {"r²SCAN": 0.0}}], "lowest_form_over_the_lowest_state_of_F_here_eV": {"r²SCAN": 0.0, "PBEsol": 0.0, "RPBE": 0.0}}, {"defect": "F in place of Cu, with one Cu vacancy", "searched": {"PET-MAD": {"starts": 20, "forms": 7, "paths": 67}, "r²SCAN": {"forms": 2, "paths": 1, "further_tops_looked_at": 2}}, "forms": [{"form": "A", "F": {"neighbours_A": {"Cu": [2.17, 2.17, 2.18, 2.18]}, "next_atom_beyond_those_A": 2.86, "Voronoi_volume_A3": 13.8, "from_the_nearest_Cu_site_A": 1.26, "Bader_charge_e": -0.76}, "emptiest_Cu_site_before_it_was_emptied": {"neighbours_A": {"Cu": [2.53, 2.53, 2.53, 2.53, 2.53, 2.53, 2.53, 2.53, 2.53, 2.53, 2.53, 2.53]}, "next_atom_beyond_those_A": 3.58, "Voronoi_volume_A3": 11.4}, "nearest_atom_to_that_site_now_A": 1.27, "F_to_that_A": 1.27, "over_the_lowest_form_eV": {"r²SCAN": 0.0}}, {"form": "B", "F": {"neighbours_A": {"Cu": [2.22, 2.24, 2.35, 2.46, 2.48, 2.57, 2.65, 2.69, 2.7]}, "next_atom_beyond_those_A": 2.8, "Voronoi_volume_A3": 11.7, "from_the_nearest_Cu_site_A": 0.42, "Bader_charge_e": -0.76}, "emptiest_Cu_site_before_it_was_emptied": {"neighbours_A": {"Cu": [2.53, 2.53, 2.53, 2.53, 2.53, 2.53, 2.53, 2.53, 2.53, 2.53, 2.53, 2.53]}, "next_atom_beyond_those_A": 3.58, "Voronoi_volume_A3": 11.4}, "nearest_atom_to_that_site_now_A": 2.46, "F_to_that_A": 4.62, "over_the_lowest_form_eV": {"r²SCAN": 0.69}}], "lowest_form_over_the_lowest_state_of_F_here_eV": {"r²SCAN": 0.45, "PBEsol": 0.59, "RPBE": 0.4}, "main_hops": [{"hop": 1, "between_forms": ["A", "B"], "atoms_that_move_A": [["Cu", 2.44], ["F", 1.36]], "F_at_the_top": {"neighbours_A": {"Cu": [2.08, 2.16, 2.25, 2.45, 2.47, 2.63]}, "next_atom_beyond_those_A": 2.83, "Voronoi_volume_A3": 12.4, "Bader_charge_e": -0.76}, "top_over_its_two_ends_eV": {"r²SCAN": [1.04, 0.35]}, "top_over_the_lowest_form_eV": {"r²SCAN": 1.04}}], "lowest_route_in_any_direction": {"hops_in_a_repeat": 6, "repeat_A": 2.53, "highest_hop": 1, "migration_barrier_eV": {"r²SCAN": 1.04, "PBEsol": 1.06, "RPBE": 0.91}}}, {"defect": "F as an interstitial", "searched": {"PET-MAD": {"starts": 23, "forms": 2, "paths": 8}, "r²SCAN": {"forms": 2, "paths": 1}}, "forms": [{"form": "A", "F": {"neighbours_A": {"Cu": [2.05, 2.06, 2.06, 2.06, 2.06, 2.06]}, "next_atom_beyond_those_A": 3.12, "Voronoi_volume_A3": 8.6, "Bader_charge_e": -0.8}, "over_the_lowest_form_eV": {"r²SCAN": 0.0}}, {"form": "B", "F": {"neighbours_A": {"Cu": [1.92, 1.92, 1.93, 1.93]}, "next_atom_beyond_those_A": 2.99, "Voronoi_volume_A3": 9.8, "Bader_charge_e": -0.76}, "over_the_lowest_form_eV": {"r²SCAN": 0.01}}], "lowest_form_over_the_lowest_state_of_F_here_eV": {"r²SCAN": 0.9, "PBEsol": 1.0, "RPBE": 0.87}, "main_hops": [{"hop": 1, "between_forms": ["B", "A"], "atoms_that_move_A": [["F", 1.56]], "F_at_the_top": {"neighbours_A": {"Cu": [1.91, 1.92, 1.92]}, "next_atom_beyond_those_A": 2.33, "Voronoi_volume_A3": 9.3, "Bader_charge_e": -0.78}, "top_over_its_two_ends_eV": {"r²SCAN": [0.2, 0.21]}, "top_over_the_lowest_form_eV": {"r²SCAN": 0.21}}], "lowest_route_in_any_direction": {"hops_in_a_repeat": 2, "repeat_A": 2.53, "highest_hop": 1, "migration_barrier_eV": {"r²SCAN": 0.21, "PBEsol": 0.21, "RPBE": 0.16}}}], "at_the_interface": [{"defect": "F on a site", "searched": {"PET-MAD": {"starts": 28, "forms": 13}, "r²SCAN": {"forms": 3}}, "forms": [{"form": "A", "F": {"height_A": -0.48, "neighbours_A": {"Al": [1.72]}, "next_atom_beyond_those_A": 2.39, "Voronoi_volume_A3": 14.7, "from_the_nearest_Cu_site_A": 1.21, "Bader_charge_e": -0.9}, "over_the_lowest_form_eV": {"r²SCAN": 0.0}}, {"form": "B", "F": {"height_A": -0.26, "neighbours_A": {"Al": [1.72], "Cu": [1.95]}, "next_atom_beyond_those_A": 2.26, "Voronoi_volume_A3": 12.5, "from_the_nearest_Cu_site_A": 1.47, "Bader_charge_e": -0.87}, "over_the_lowest_form_eV": {"r²SCAN": 0.03}}]}, {"defect": "F in place of Cu, with one Cu vacancy", "searched": {"PET-MAD": {"starts": 292, "forms": 219, "paths": 166}, "r²SCAN": {"forms": 8, "paths": 5, "further_tops_looked_at": 6}}, "forms": [{"form": "A", "F": {"height_A": -0.5, "neighbours_A": {"Al": [1.73]}, "next_atom_beyond_those_A": 2.33, "Voronoi_volume_A3": 15.0, "from_the_nearest_Cu_site_A": 1.09, "Bader_charge_e": -0.89}, "emptiest_Cu_site_before_it_was_emptied": {"height_A": 0.31, "neighbours_A": {"O": [2.0, 2.07, 2.19], "Cu": [2.27, 2.49, 2.49]}, "next_atom_beyond_those_A": 2.63, "Voronoi_volume_A3": 11.8}, "nearest_atom_to_that_site_now_A": 1.94, "F_to_that_A": 2.35, "over_the_lowest_form_eV": {"r²SCAN": 0.0}}, {"form": "B", "F": {"height_A": -0.28, "neighbours_A": {"Al": [1.74], "Cu": [1.92]}, "next_atom_beyond_those_A": 2.19, "Voronoi_volume_A3": 14.8, "from_the_nearest_Cu_site_A": 1.32, "Bader_charge_e": -0.86}, "emptiest_Cu_site_before_it_was_emptied": {"height_A": -1.71, "neighbours_A": {"Cu": [2.27, 2.4, 2.44, 2.44, 2.45, 2.48, 2.52, 2.58, 2.59, 2.63]}, "next_atom_beyond_those_A": 3.35, "Voronoi_volume_A3": 11.8}, "nearest_atom_to_that_site_now_A": 2.09, "F_to_that_A": 2.87, "over_the_lowest_form_eV": {"r²SCAN": 0.85}}, {"form": "C", "F": {"height_A": -0.75, "neighbours_A": {"Cu": [1.99, 2.01]}, "next_atom_beyond_those_A": 2.73, "Voronoi_volume_A3": 15.5, "from_the_nearest_Cu_site_A": 1.34, "Bader_charge_e": -0.75}, "emptiest_Cu_site_before_it_was_emptied": {"height_A": 0.31, "neighbours_A": {"O": [2.0, 2.07, 2.19], "Cu": [2.27, 2.49, 2.49]}, "next_atom_beyond_those_A": 2.63, "Voronoi_volume_A3": 11.8}, "nearest_atom_to_that_site_now_A": 1.42, "F_to_that_A": 1.42, "over_the_lowest_form_eV": {"r²SCAN": 1.56}}], "main_hops": [{"hop": 1, "between_forms": ["one that isn't listed", "one that isn't listed"], "atoms_that_move_A": [["F", 2.96]], "F_at_the_top": {"height_A": -0.6, "neighbours_A": {"Cu": [1.94, 1.97]}, "next_atom_beyond_those_A": 2.59, "Voronoi_volume_A3": 15.6, "Bader_charge_e": -0.74}, "top_over_the_lowest_form_eV": {"r²SCAN": 1.49}}, {"hop": 2, "between_forms": ["one that isn't listed", "C"], "atoms_that_move_A": [["F", 1.66]], "F_at_the_top": {"height_A": -0.75, "neighbours_A": {"Cu": [1.99, 2.01]}, "next_atom_beyond_those_A": 2.73, "Voronoi_volume_A3": 15.5, "Bader_charge_e": -0.75}, "top": "Its higher end, as no barrier was found between the two.", "top_over_the_lowest_form_eV": {"r²SCAN": 1.57}}, {"hop": 3, "between_forms": ["B", "C"], "atoms_that_move_A": [["F", 1.66]], "F_at_the_top": {"height_A": -0.67, "neighbours_A": {"Cu": [1.95, 2.01]}, "next_atom_beyond_those_A": 2.61, "Voronoi_volume_A3": 15.6, "Bader_charge_e": -0.75}, "top_over_its_two_ends_eV": {"r²SCAN": [0.72, 0.02]}, "top_over_the_lowest_form_eV": {"r²SCAN": 1.58}}], "lowest_route_along_[-101]": {"hops_in_a_repeat": 18, "repeat_A": {"[-101]": 8.85, "[1-21]": 2.19}, "highest_hop": 3, "migration_barrier_eV": {"r²SCAN": 1.58, "PBEsol": 1.39, "RPBE": 1.52}}, "lowest_route_along_[1-21]": {"hops_in_a_repeat": 18, "repeat_A": {"[-101]": 8.85, "[1-21]": 2.19}, "highest_hop": 3, "migration_barrier_eV": {"r²SCAN": 1.58, "PBEsol": 1.39, "RPBE": 1.52}}}, {"defect": "F as an interstitial", "searched": {"PET-MAD": {"starts": 97, "forms": 16, "paths": 52}, "r²SCAN": {"forms": 3, "paths": 3, "further_tops_looked_at": 4}}, "forms": [{"form": "A", "F": {"height_A": -0.24, "neighbours_A": {"Al": [1.71], "Cu": [2.02]}, "next_atom_beyond_those_A": 2.29, "Voronoi_volume_A3": 12.0, "Bader_charge_e": -0.88}, "over_the_lowest_form_eV": {"r²SCAN": 0.0}}, {"form": "B", "F": {"height_A": -0.26, "neighbours_A": {"Al": [1.72]}, "next_atom_beyond_those_A": 2.14, "Voronoi_volume_A3": 11.6, "Bader_charge_e": -0.88}, "over_the_lowest_form_eV": {"r²SCAN": 0.04}}, {"form": "C", "F": {"height_A": -0.31, "neighbours_A": {"Cu": [2.0, 2.07, 2.17]}, "next_atom_beyond_those_A": 2.42, "Voronoi_volume_A3": 11.5, "Bader_charge_e": -0.77}, "over_the_lowest_form_eV": {"r²SCAN": 1.19}}], "main_hops": [{"hop": 1, "between_forms": ["C", "A"], "atoms_that_move_A": [["F", 1.84]], "F_at_the_top": {"height_A": -0.31, "neighbours_A": {"Cu": [2.0, 2.07, 2.17]}, "next_atom_beyond_those_A": 2.42, "Voronoi_volume_A3": 11.5, "Bader_charge_e": -0.77}, "top": "Its higher end, as no barrier was found between the two.", "top_over_its_two_ends_eV": {"r²SCAN": [0.0, 1.19]}, "top_over_the_lowest_form_eV": {"r²SCAN": 1.19}}, {"hop": 2, "between_forms": ["B", "C"], "atoms_that_move_A": [["F", 2.64]], "F_at_the_top": {"height_A": -0.24, "neighbours_A": {"Cu": [1.99, 2.19, 2.2, 2.28], "O": [2.43, 2.62], "Al": [2.49]}, "next_atom_beyond_those_A": 2.9, "Voronoi_volume_A3": 11.4, "Bader_charge_e": -0.78}, "top_over_its_two_ends_eV": {"r²SCAN": [1.19, 0.04]}, "top_over_the_lowest_form_eV": {"r²SCAN": 1.23}}, {"hop": 3, "between_forms": ["A", "C"], "atoms_that_move_A": [["F", 3.52]], "F_at_the_top": {"height_A": -0.21, "neighbours_A": {"Cu": [2.07, 2.1, 2.11]}, "next_atom_beyond_those_A": 2.36, "Voronoi_volume_A3": 11.0, "Bader_charge_e": -0.79}, "top_over_its_two_ends_eV": {"r²SCAN": [1.38, 0.19]}, "top_over_the_lowest_form_eV": {"r²SCAN": 1.38}}], "lowest_route_along_[-101]": {"hops_in_a_repeat": 4, "repeat_A": {"[-101]": 6.32, "[1-21]": 6.57}, "highest_hop": 3, "migration_barrier_eV": {"r²SCAN": 1.38, "PBEsol": 1.08, "RPBE": 1.48}}, "lowest_route_along_[1-21]": {"hops_in_a_repeat": 4, "repeat_A": {"[-101]": 6.32, "[1-21]": 6.57}, "highest_hop": 3, "migration_barrier_eV": {"r²SCAN": 1.38, "PBEsol": 1.08, "RPBE": 1.48}}}], "result": {"in the perfect crystal": {"carried_in_r²SCAN_by": "F as an interstitial", "activation_energy_eV": {"r²SCAN": 1.11, "PBEsol": 1.21, "RPBE": 1.04}}, "along [-101]": {"carried_in_r²SCAN_by": "F as an interstitial", "activation_energy_eV": {"r²SCAN": 1.38, "PBEsol": 1.14, "RPBE": 1.52}}, "along [1-21]": {"carried_in_r²SCAN_by": "F as an interstitial", "activation_energy_eV": {"r²SCAN": 1.38, "PBEsol": 1.14, "RPBE": 1.52}}, "easiest_top_over_the_lowest_state_in_the_perfect_crystal_eV": {"r²SCAN": -1.07, "PBEsol": -1.06, "RPBE": -1.04}, "easiest_direction_less_the_perfect_crystal_eV": {"r²SCAN": 0.28, "PBEsol": -0.07, "RPBE": 0.49}, "with_the_segregation_energy_counted": {"about": "That difference plus the segregation energy is the change in the activation energy of the flux of F, while it's dilute and in equilibrium with the perfect crystal. A strongly bound one soon fills its sites, and then gains less.", "easiest_direction_less_the_perfect_crystal_eV": {"r²SCAN": -2.18, "PBEsol": -2.27, "RPBE": -2.07}, "agreement": "The methods agree on the sign. In r²SCAN, PBEsol and RPBE that flux has a lower activation energy along the interface. They span 0.20 eV, or 9% of the largest."}, "log10_rates": {"about": "The common logarithm of (kT/h) exp(−E/kT), per second, with that activation energy as E. The prefactor is assumed, and entropies and correlation are left out, so it may be off by a few powers of ten.", "at_100_C": {"easiest direction": {"r²SCAN": -5.7, "PBEsol": -2.5, "RPBE": -7.6, "spread": 5.1}, "perfect crystal": {"r²SCAN": -2.1, "PBEsol": -3.5, "RPBE": -1.2, "spread": 2.3}}, "at_400_C": {"easiest direction": {"r²SCAN": 2.8, "PBEsol": 4.6, "RPBE": 1.8, "spread": 2.8}, "perfect crystal": {"r²SCAN": 4.8, "PBEsol": 4.1, "RPBE": 5.4, "spread": 1.3}}}}, "structures": {"of": "F as an interstitial, at the interface, relaxed in r²SCAN", "cell_A": [[8.8491, 2.1896, 0.0], [-6.3208, 6.5688, 0.0], [0.0, 0.0, 25.072]], "interface_at_z_A": 12.54, "symbols": "Cu Cu Cu Cu Cu Cu Cu Cu Cu Cu Cu Cu Cu O O O O O O O O O O O O Al Al Al Al Cu Cu Cu Cu Cu Cu Cu Cu Cu Cu Cu Cu Cu Cu Cu Cu Cu Cu Cu Cu Cu Cu Cu Cu Cu Cu Cu Cu Cu Cu Cu Cu Cu Cu Cu Cu Cu Cu Cu Cu Cu Cu Cu Cu Cu Cu Cu Cu Cu Cu Cu Cu Cu Cu Cu Cu Cu Cu Cu Cu Cu Cu Cu Cu Cu Cu Cu Cu Cu Cu Cu Cu Cu Cu Cu Cu Cu Cu Al Al Al Al O O O O O O O O O O O O Al Al Al Al Al Al Al Al O O O O O O O O O O O O Al Al Al Al Al Al Al Al O O O O O O O O O O O O Al Al Al Al Al Al Al Al Cu Cu Cu Cu F", "lowest_form_A": [[3.82, 5.11, 23.73], [2.57, 7.31, 23.79], [7.57, 2.88, 23.79], [-2.49, 2.88, 23.58], [-3.76, 5.08, 23.58], [1.24, 0.76, 23.79], [0.01, 2.96, 23.58], [-1.26, 5.11, 23.91], [-2.58, 7.28, 23.58], [2.52, 2.94, 23.73], [1.28, 5.16, 23.58], [-0.04, 7.29, 23.58], [5.05, 2.9, 23.73], [1.09, 8.31, 20.95], [-5.21, 5.55, 20.95], [0.33, 1.47, 20.95], [4.24, 5.03, 20.96], [-2.05, 2.28, 20.99], [-2.84, 4.76, 20.97], [-3.32, 7.21, 20.99], [-0.78, 6.64, 20.97], [4.77, 2.58, 20.96], [-0.18, 3.92, 20.97], [2.38, 3.34, 20.96], [1.58, 5.84, 20.99], [3.16, 6.22, 21.51], [6.34, 2.92, 21.51], [-1.26, 5.11, 21.52], [1.89, 1.81, 21.51], [5.07, 4.36, 0.65], [3.82, 6.57, 0.67], [-6.32, 6.56, 0.72], [-1.25, 2.21, 0.63], [-2.56, 4.33, 0.67], [-3.78, 6.54, 0.63], [1.25, 2.2, 0.67], [0.05, 4.36, 0.67], [-1.28, 6.61, 0.67], [3.78, 2.18, 0.65], [2.53, 4.39, 0.65], [1.24, 6.56, 0.63], [6.32, 2.16, 0.67], [6.33, 3.63, 2.69], [5.05, 5.81, 2.71], [-5.05, 5.82, 2.72], [-0.0, 1.45, 2.72], [-1.26, 3.64, 2.69], [-2.53, 5.82, 2.69], [2.52, 1.44, 2.69], [1.28, 3.64, 2.71], [-0.01, 5.82, 2.69], [5.05, 1.45, 2.71], [3.79, 3.63, 2.7], [2.52, 5.83, 2.69], [1.26, 8.01, 2.72], [-2.53, 2.89, 4.74], [-3.79, 5.09, 4.74], [1.26, 0.71, 4.76], [-0.01, 2.9, 4.75], [-1.27, 5.09, 4.74], [-2.54, 7.28, 4.74], [2.53, 2.9, 4.75], [1.26, 5.09, 4.75], [-0.0, 7.27, 4.75], [5.06, 2.9, 4.75], [3.79, 5.09, 4.76], [2.53, 7.28, 4.77], [7.59, 2.9, 4.76], [-1.27, 2.15, 6.82], [-2.54, 4.34, 6.78], [-3.8, 6.54, 6.81], [1.25, 2.17, 6.79], [-0.01, 4.35, 6.79], [-1.27, 6.54, 6.78], [3.78, 2.16, 6.79], [2.53, 4.37, 6.81], [1.26, 6.54, 6.82], [6.32, 2.15, 6.8], [5.06, 4.33, 6.8], [3.79, 6.55, 6.81], [-6.32, 6.54, 6.82], [-0.0, 1.42, 8.87], [-1.3, 3.6, 8.84], [-2.51, 5.77, 8.79], [2.47, 1.45, 8.84], [1.26, 3.65, 8.82], [-0.01, 5.77, 8.84], [5.02, 1.42, 8.83], [3.78, 3.61, 8.83], [2.53, 5.84, 8.91], [1.29, 8.02, 8.86], [6.34, 3.59, 8.89], [5.06, 5.75, 8.81], [-5.06, 5.81, 8.89], [1.19, 0.71, 11.05], [0.05, 2.93, 10.78], [-1.25, 5.02, 10.92], [-2.73, 7.14, 10.76], [2.5, 2.92, 10.89], [1.28, 5.08, 11.05], [0.04, 7.25, 10.72], [5.03, 2.94, 10.85], [3.8, 5.09, 10.9], [2.56, 7.3, 11.08], [7.6, 2.88, 11.05], [-2.52, 2.86, 11.06], [-3.77, 4.94, 10.78], [4.47, 1.1, 13.98], [1.25, 4.36, 13.66], [-6.33, 6.57, 13.65], [5.67, 5.47, 13.65], [0.2, 5.56, 14.34], [-2.41, 6.11, 14.36], [-1.63, 3.6, 14.35], [3.33, 2.3, 14.36], [0.75, 2.85, 14.31], [-4.78, 6.91, 14.37], [-4.24, 4.47, 14.32], [2.06, 7.26, 14.39], [2.79, 4.71, 14.37], [-1.06, 1.17, 14.38], [5.19, 3.95, 14.34], [-0.26, 8.0, 14.44], [-1.26, 5.09, 15.3], [1.88, 1.84, 15.3], [3.17, 6.2, 15.31], [6.33, 2.93, 15.33], [-0.64, 2.56, 15.63], [-3.8, 5.83, 15.63], [3.78, 3.66, 15.64], [0.65, 6.94, 15.66], [6.72, 4.29, 16.56], [0.52, 1.49, 16.55], [-0.28, 4.09, 16.54], [3.56, 7.56, 16.56], [-2.64, 4.76, 16.55], [2.89, 0.81, 16.54], [2.28, 3.19, 16.56], [4.93, 2.58, 16.56], [4.15, 5.18, 16.55], [-0.88, 6.47, 16.55], [1.79, 5.86, 16.56], [7.31, 1.91, 16.59], [-6.31, 6.57, 17.47], [-3.16, 3.28, 17.47], [-1.9, 7.66, 17.48], [1.26, 4.38, 17.47], [-1.27, 5.11, 17.91], [1.9, 1.83, 17.91], [3.16, 6.2, 17.92], [6.33, 2.92, 17.92], [0.85, 3.02, 18.76], [-1.78, 3.61, 18.77], [-0.97, 1.04, 18.77], [-2.31, 6.3, 18.77], [-4.93, 6.9, 18.76], [-4.13, 4.32, 18.77], [5.28, 4.11, 18.77], [2.65, 4.7, 18.77], [3.45, 2.13, 18.77], [2.12, 7.39, 18.77], [-0.51, 7.99, 18.77], [0.29, 5.41, 18.77], [-0.63, 2.56, 19.8], [-3.79, 5.84, 19.8], [3.79, 3.65, 19.81], [0.64, 6.93, 19.8], [-6.32, 6.57, 20.03], [5.68, 5.48, 20.04], [4.43, 1.1, 20.05], [1.27, 4.37, 20.04], [0.93, 6.76, 12.82], [3.75, 3.72, 12.82], [-3.95, 5.98, 12.8], [-0.82, 2.43, 12.83], [4.76, 1.16, 12.29]], "top_of_the_easiest_route_A": [[3.82, 5.11, 23.73], [2.57, 7.31, 23.79], [7.57, 2.88, 23.79], [-2.49, 2.88, 23.58], [-3.76, 5.08, 23.58], [1.24, 0.76, 23.79], [0.01, 2.96, 23.58], [-1.26, 5.11, 23.91], [-2.58, 7.28, 23.58], [2.52, 2.94, 23.73], [1.28, 5.16, 23.58], [-0.04, 7.29, 23.58], [5.05, 2.9, 23.73], [1.09, 8.31, 20.95], [-5.21, 5.55, 20.95], [0.33, 1.47, 20.95], [4.24, 5.03, 20.96], [-2.05, 2.28, 20.99], [-2.84, 4.76, 20.97], [-3.32, 7.21, 20.99], [-0.78, 6.64, 20.97], [4.77, 2.58, 20.96], [-0.18, 3.92, 20.97], [2.38, 3.34, 20.96], [1.58, 5.84, 20.99], [3.16, 6.22, 21.51], [6.34, 2.92, 21.51], [-1.26, 5.11, 21.52], [1.89, 1.81, 21.51], [5.05, 4.37, 0.65], [3.8, 6.58, 0.68], [-6.34, 6.57, 0.72], [-1.27, 2.22, 0.64], [-2.58, 4.34, 0.67], [-3.8, 6.54, 0.64], [1.23, 2.21, 0.68], [0.03, 4.37, 0.68], [-1.3, 6.61, 0.67], [3.76, 2.18, 0.65], [2.51, 4.4, 0.65], [1.22, 6.57, 0.64], [6.3, 2.17, 0.68], [6.29, 3.64, 2.7], [5.01, 5.82, 2.72], [-5.09, 5.83, 2.73], [-0.04, 1.47, 2.73], [-1.3, 3.65, 2.71], [-2.57, 5.83, 2.7], [2.48, 1.45, 2.7], [1.24, 3.65, 2.73], [-0.05, 5.84, 2.71], [5.01, 1.46, 2.72], [3.75, 3.65, 2.7], [2.48, 5.84, 2.7], [1.22, 8.02, 2.72], [-2.59, 2.92, 4.76], [-3.85, 5.11, 4.76], [1.2, 0.73, 4.78], [-0.06, 2.92, 4.77], [-1.32, 5.11, 4.77], [-2.6, 7.29, 4.76], [2.47, 2.92, 4.77], [1.2, 5.12, 4.77], [-0.06, 7.3, 4.77], [4.99, 2.92, 4.76], [3.73, 5.11, 4.77], [2.46, 7.3, 4.77], [7.52, 2.92, 4.77], [-1.35, 2.19, 6.84], [-2.62, 4.38, 6.8], [-3.88, 6.57, 6.83], [1.18, 2.19, 6.82], [-0.08, 4.38, 6.82], [-1.34, 6.57, 6.81], [3.7, 2.18, 6.82], [2.45, 4.39, 6.82], [1.18, 6.57, 6.85], [6.23, 2.19, 6.82], [4.98, 4.36, 6.81], [3.7, 6.57, 6.81], [-6.42, 6.57, 6.82], [-0.1, 1.45, 8.89], [-1.4, 3.66, 8.87], [-2.61, 5.83, 8.84], [2.4, 1.46, 8.92], [1.19, 3.68, 8.86], [-0.11, 5.8, 8.9], [4.93, 1.47, 8.85], [3.69, 3.64, 8.87], [2.43, 5.87, 8.91], [1.15, 8.04, 8.89], [6.24, 3.64, 8.92], [4.96, 5.78, 8.81], [-5.2, 5.86, 8.85], [1.06, 0.68, 11.02], [-0.07, 3.0, 10.78], [-1.42, 5.07, 11.09], [-2.58, 7.19, 10.88], [2.41, 3.04, 10.95], [1.14, 5.15, 11.06], [-0.18, 7.31, 10.83], [4.96, 2.9, 10.92], [3.7, 5.12, 10.92], [2.38, 7.32, 11.03], [7.49, 2.92, 11.07], [-2.65, 2.91, 11.11], [-3.97, 5.02, 10.71], [4.42, 1.14, 13.69], [1.27, 4.35, 13.65], [-6.27, 6.56, 13.67], [5.71, 5.46, 13.69], [0.22, 5.54, 14.36], [-2.35, 6.17, 14.36], [-1.59, 3.61, 14.37], [3.41, 2.31, 14.43], [0.78, 2.84, 14.3], [-4.74, 6.88, 14.39], [-4.2, 4.46, 14.34], [2.07, 7.24, 14.36], [2.83, 4.71, 14.34], [-1.04, 1.15, 14.37], [5.22, 3.96, 14.38], [-0.31, 7.99, 14.3], [-1.24, 5.1, 15.31], [1.91, 1.82, 15.29], [3.18, 6.19, 15.3], [6.33, 2.9, 15.3], [-0.62, 2.55, 15.63], [-3.79, 5.84, 15.63], [3.8, 3.64, 15.66], [0.65, 6.92, 15.63], [6.73, 4.27, 16.55], [0.53, 1.48, 16.55], [-0.27, 4.08, 16.55], [3.56, 7.55, 16.56], [-2.63, 4.77, 16.55], [2.89, 0.8, 16.56], [2.29, 3.19, 16.56], [4.97, 2.57, 16.57], [4.16, 5.18, 16.55], [-0.86, 6.47, 16.55], [1.8, 5.85, 16.55], [7.31, 1.88, 16.55], [-6.31, 6.56, 17.46], [-3.15, 3.28, 17.46], [-1.89, 7.66, 17.47], [1.27, 4.38, 17.47], [-1.26, 5.11, 17.91], [1.9, 1.82, 17.91], [3.17, 6.2, 17.91], [6.33, 2.92, 17.91], [0.86, 3.02, 18.77], [-1.77, 3.61, 18.77], [-0.97, 1.04, 18.76], [-2.3, 6.3, 18.77], [-4.93, 6.89, 18.76], [-4.13, 4.32, 18.76], [5.28, 4.11, 18.77], [2.65, 4.7, 18.77], [3.46, 2.13, 18.77], [2.12, 7.39, 18.76], [-0.5, 7.98, 18.77], [0.3, 5.41, 18.77], [-0.63, 2.55, 19.8], [-3.79, 5.84, 19.8], [3.8, 3.65, 19.81], [0.64, 6.93, 19.8], [-6.32, 6.57, 20.02], [5.68, 5.48, 20.04], [4.43, 1.1, 20.04], [1.27, 4.37, 20.04], [0.78, 6.84, 12.85], [3.85, 3.75, 12.86], [-3.43, 5.65, 12.79], [-0.82, 2.41, 12.84], [2.52, 1.45, 12.33]]}, "run_times": ["search for forms and paths on the learned potential PET-MAD, 22 runs (107 to 176 atoms): 2 to 927 s each on 8 vCPUs (AMD EPYC, Intel Xeon).", "search for forms and paths on the learned potential PET-MAD, 2 runs (174 to 176 atoms): 3,521 to 4,691 s each on 16 vCPUs (AMD EPYC, Intel Xeon).", "force constants on the learned potential PET-MAD, from which DFT's optimiser starts, 12 runs (174 to 176 atoms): 63 to 240 s each on 8 vCPUs (AMD EPYC, Intel Xeon).", "r²SCAN relaxations of forms, paths and saddles in the DFT code, 17 runs (174 to 176 atoms): 15 to 99 s each on one H100.", "r²SCAN single point, with a search for lower electronic states, in the DFT code, 21 runs (107 to 176 atoms): 37 to 70 s each on one H100.", "PBEsol stresses of the perfect crystal, for its lattice, in the DFT code (1 atoms): 4 s on 16 vCPUs (AMD EPYC).", "PBEsol single point, with a search for lower electronic states, in the DFT code, 14 runs (107 to 176 atoms): 23 to 48 s each on one H100.", "RPBE stresses of the perfect crystal, for its lattice, in the DFT code (1 atoms): 5 s on 16 vCPUs (AMD EPYC).", "RPBE single point, with a search for lower electronic states, in the DFT code, 14 runs (107 to 176 atoms): 25 to 67 s each on one H100.", "PBEsol single point, with a search for lower electronic states, in the DFT code, 2 runs (108 to 175 atoms): 281 to 433 s each on 16 vCPUs (AMD EPYC).", "RPBE single point, with a search for lower electronic states, in the DFT code, 2 runs (108 to 175 atoms): 298 to 489 s each on 16 vCPUs (AMD EPYC).", "r²SCAN relaxations of forms, paths and saddles in the DFT code, 7 runs (107 to 109 atoms): 217 to 659 s each on 8 vCPUs (AMD EPYC 9755, Intel Xeon).", "r²SCAN single point, with a search for lower electronic states, in the DFT code (108 atoms): 474 s on 16 vCPUs (AMD EPYC)."]}